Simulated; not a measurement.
{"series": "Exchange of X in AlX3 with NH3, in the gas", "what_changes": "the ligand X", "about": "These values are gathered from the members' own records, and the series may have further members that aren't given here. A pair of members is compared in the methods that have both. The methods disagree on it if two put it in opposite orders, each by more than any stated margin, and it's otherwise too close to tell if one is within that margin. Signs are counted likewise. A percentage is null where the mean size is within the margin. Agreement between methods doesn't show that they're right.", "quantities": [{"quantity": "the reaction's enthalpy at 298 K, in kJ/mol", "methods_and_checks": ["Single points, in Gaussian bases, on PBE0-D3(BJ) structures, with shared vibrational and spin–orbit terms. CCSD(T) is in a triple-zeta basis, with MP2's correction to quadruple zeta. A member may never have been made. The check that follows covers only the members that are marked as within it. On 30 measured exchange enthalpies (nearly all the mean, per ligand, of replacing all of a centre's halides, methyls or hydrides with HF or water), ωB97M-V is off by a mean of 5 kJ/mol (11%), and passes the marks that were set beforehand."], "members": [{"member": "AlH3 (X = H)", "ωB97M-V": -89.6, "PBE0-D3(BJ)": -85.0, "r²SCAN-D4": -95.9, "ωB97M(2)": -89.0, "CCSD(T)": -91.6}, {"member": "AlMe3 (X = Me)", "ωB97M-V": -101.3, "PBE0-D3(BJ)": -97.2, "r²SCAN-D4": -104.1, "ωB97M(2)": -103.0, "CCSD(T)": -104.4}, {"member": "AlEt3 (X = Et)", "ωB97M-V": -109.5, "PBE0-D3(BJ)": -105.3, "r²SCAN-D4": -112.7, "ωB97M(2)": -111.2, "CCSD(T)": -112.4}, {"member": "Al(iPr)3 (X = iPr, isopropyl)", "ωB97M-V": -118.7, "PBE0-D3(BJ)": -114.0, "r²SCAN-D4": -122.9, "ωB97M(2)": -120.4, "CCSD(T)": -121.1}, {"member": "Al(iBu)3 (X = iBu, isobutyl)", "ωB97M-V": -100.5, "PBE0-D3(BJ)": -97.3, "r²SCAN-D4": -104.5, "ωB97M(2)": -103.0, "CCSD(T)": -104.6}, {"member": "Al(tBu)3 (X = tBu, tert-butyl)", "ωB97M-V": -129.0, "PBE0-D3(BJ)": -125.2, "r²SCAN-D4": -135.1, "ωB97M(2)": -130.8, "CCSD(T)": -130.7}, {"member": "AlF3 (X = F)", "ωB97M-V": 72.2, "PBE0-D3(BJ)": 69.5, "r²SCAN-D4": 76.0, "ωB97M(2)": 73.0, "CCSD(T)": 76.3}, {"member": "AlCl3 (X = Cl)", "ωB97M-V": 49.7, "PBE0-D3(BJ)": 52.4, "r²SCAN-D4": 51.7, "ωB97M(2)": 49.2, "CCSD(T)": 49.7}, {"member": "AlBr3 (X = Br)", "ωB97M-V": 49.5, "PBE0-D3(BJ)": 55.5, "r²SCAN-D4": 51.9, "ωB97M(2)": 52.1, "CCSD(T)": 50.0}, {"member": "AlI3 (X = I)", "ωB97M-V": 40.8, "PBE0-D3(BJ)": 51.3, "r²SCAN-D4": 43.6, "ωB97M(2)": 45.1, "CCSD(T)": 43.0}, {"member": "Al(NMe2)3 (X = NMe2, dimethylamido)", "ωB97M-V": -2.2, "PBE0-D3(BJ)": -1.6, "r²SCAN-D4": -1.7, "ωB97M(2)": -1.7, "CCSD(T)": -1.2}, {"member": "Al(NEtMe)3 (X = NEtMe, ethylmethylamido)", "ωB97M-V": -5.5, "PBE0-D3(BJ)": -4.8, "r²SCAN-D4": -6.2, "ωB97M(2)": -5.3, "CCSD(T)": -4.4}, {"member": "Al(NEt2)3 (X = NEt2, diethylamido)", "ωB97M-V": -4.3, "PBE0-D3(BJ)": -5.8, "r²SCAN-D4": -6.6, "ωB97M(2)": -4.1, "CCSD(T)": -2.6}, {"member": "Al(OMe)3 (X = OMe, methoxo)", "ωB97M-V": 41.8, "PBE0-D3(BJ)": 39.9, "r²SCAN-D4": 43.7, "ωB97M(2)": 42.5, "CCSD(T)": 43.8}, {"member": "Al(OEt)3 (X = OEt, ethoxo)", "ωB97M-V": 43.9, "PBE0-D3(BJ)": 42.1, "r²SCAN-D4": 45.6, "ωB97M(2)": 44.2, "CCSD(T)": 45.5}, {"member": "Al(OiPr)3 (X = OiPr, isopropoxo)", "ωB97M-V": 47.8, "PBE0-D3(BJ)": 45.6, "r²SCAN-D4": 49.0, "ωB97M(2)": 47.5, "CCSD(T)": 48.5}, {"member": "Al(OtBu)3 (X = OtBu, tert-butoxo)", "ωB97M-V": 50.9, "PBE0-D3(BJ)": 48.1, "r²SCAN-D4": 51.3, "ωB97M(2)": 51.1, "CCSD(T)": 51.8}, {"member": "Al(acac)3 (X = acac, acetylacetonato)", "ωB97M-V": 134.3, "PBE0-D3(BJ)": 124.8, "r²SCAN-D4": 134.3, "ωB97M(2)": 132.7}], "agreement": {"margin": 4.0, "all methods": {"on_each_member's_sign": {"agree": 16, "disagree": 0, "too_close_to_tell": 2}, "on_each_pair's_order": {"agree": 136, "disagree": 1, "too_close_to_tell": 16}}, "PBE0-D3(BJ) against ωB97M-V": {"on_each_member's_sign": {"agree": 17, "disagree": 0, "too_close_to_tell": 1}, "on_each_pair's_order": {"agree": 136, "disagree": 1, "too_close_to_tell": 16}, "mean_difference": 1.26, "mean_absolute_difference_as_percent_of_the_mean_size": 5.7, "mean_absolute_difference_in_changes_between_members_as_percent_of_their_mean_size": 5.6}, "r²SCAN-D4 against ωB97M-V": {"on_each_member's_sign": {"agree": 17, "disagree": 0, "too_close_to_tell": 1}, "on_each_pair's_order": {"agree": 139, "disagree": 0, "too_close_to_tell": 14}, "mean_difference": -0.717, "mean_absolute_difference_as_percent_of_the_mean_size": 3.9, "mean_absolute_difference_in_changes_between_members_as_percent_of_their_mean_size": 4.0}, "ωB97M(2) against ωB97M-V": {"on_each_member's_sign": {"agree": 17, "disagree": 0, "too_close_to_tell": 1}, "on_each_pair's_order": {"agree": 138, "disagree": 0, "too_close_to_tell": 15}, "mean_difference": -0.0778, "mean_absolute_difference_as_percent_of_the_mean_size": 1.9, "mean_absolute_difference_in_changes_between_members_as_percent_of_their_mean_size": 2.0}, "CCSD(T) against ωB97M-V": {"on_each_member's_sign": {"agree": 15, "disagree": 0, "too_close_to_tell": 2}, "on_each_pair's_order": {"agree": 122, "disagree": 0, "too_close_to_tell": 14}, "mean_difference": -0.0235, "mean_absolute_difference_as_percent_of_the_mean_size": 3.0, "mean_absolute_difference_in_changes_between_members_as_percent_of_their_mean_size": 3.2}}}, {"quantity": "the saddle point's enthalpy over the separate reactants at 298 K, in kJ/mol", "methods_and_checks": ["Single points, in Gaussian bases, on PBE0-D3(BJ) structures, with shared vibrational and spin–orbit terms. CCSD(T) is in a triple-zeta basis, with MP2's correction to quadruple zeta. A member may never have been made. The check that follows covers only the members that are marked as within it. A check on 9 measured activation energies (of β-hydride elimination from alkyls of B, Al and Ga, and of the decay of SiH4, Si2H6 and GeH4) missed its marks, as only 5 gave a saddle in PBE0. With ωB97M-V added for such saddles, 9 of the same cases give one, and ωB97M-V is off by a mean of 10 kJ/mol (6.3%), and most on Si2H6, whose saddle lies under its products. Its changes between like molecules are 83% off, and too few are clear for a verdict. Any complex of the two reactants isn't calculated here. Where a Lewis acid meets a base such as NH3 or H2O, the barrier from their complex can be higher by 100 kJ/mol or more."], "members": [{"member": "AlH3 (X = H)", "ωB97M-V": 3.8, "PBE0-D3(BJ)": -10.7, "r²SCAN-D4": -20.4, "ωB97M(2)": 7.2, "CCSD(T)": 6.0}, {"member": "AlMe3 (X = Me)", "ωB97M-V": 17.7, "PBE0-D3(BJ)": 3.7, "r²SCAN-D4": -3.6, "ωB97M(2)": 21.1, "CCSD(T)": 19.3}, {"member": "AlEt3 (X = Et)", "ωB97M-V": 12.4, "PBE0-D3(BJ)": -1.4, "r²SCAN-D4": -8.1, "ωB97M(2)": 15.9, "CCSD(T)": 13.4}, {"member": "Al(iPr)3 (X = iPr, isopropyl)", "ωB97M-V": 1.4, "PBE0-D3(BJ)": -11.6, "r²SCAN-D4": -19.0, "ωB97M(2)": 5.0, "CCSD(T)": 2.6}, {"member": "Al(iBu)3 (X = iBu, isobutyl)", "ωB97M-V": 20.2, "PBE0-D3(BJ)": 6.7, "r²SCAN-D4": -0.6, "ωB97M(2)": 23.2, "CCSD(T)": 20.6}, {"member": "Al(tBu)3 (X = tBu, tert-butyl)", "ωB97M-V": 6.5, "PBE0-D3(BJ)": -4.2, "r²SCAN-D4": -12.6, "ωB97M(2)": 11.0, "CCSD(T)": 9.0}, {"member": "Al(NMe2)3 (X = NMe2, dimethylamido)", "note": "The saddle lies below the separate reactants, which first bind to each other. In enthalpy the saddle lies below the separate products, so parting those takes more than this barrier.", "ωB97M-V": -24.2, "PBE0-D3(BJ)": -38.0, "r²SCAN-D4": -39.2, "ωB97M(2)": -21.5, "CCSD(T)": -22.4}, {"member": "Al(NEtMe)3 (X = NEtMe, ethylmethylamido)", "note": "The saddle lies below the separate reactants, which first bind to each other. In enthalpy the saddle lies below the separate products, so parting those takes more than this barrier.", "ωB97M-V": -32.3, "PBE0-D3(BJ)": -44.9, "r²SCAN-D4": -46.5, "ωB97M(2)": -28.1, "CCSD(T)": -28.3}, {"member": "Al(NEt2)3 (X = NEt2, diethylamido)", "note": "The saddle lies below the separate reactants, which first bind to each other. In enthalpy the saddle lies below the separate products, so parting those takes more than this barrier.", "ωB97M-V": -30.0, "PBE0-D3(BJ)": -41.2, "r²SCAN-D4": -43.0, "ωB97M(2)": -27.0}, {"member": "Al(OMe)3 (X = OMe, methoxo)", "note": "The saddle lies below the separate reactants, which first bind to each other. In enthalpy the saddle lies below the separate products, so parting those takes more than this barrier.", "ωB97M-V": -30.5, "PBE0-D3(BJ)": -41.2, "r²SCAN-D4": -42.5, "ωB97M(2)": -27.8, "CCSD(T)": -28.2}, {"member": "Al(OEt)3 (X = OEt, ethoxo)", "note": "The saddle lies below the separate reactants, which first bind to each other. In enthalpy the saddle lies below the separate products, so parting those takes more than this barrier.", "ωB97M-V": -35.2, "PBE0-D3(BJ)": -45.5, "r²SCAN-D4": -46.7, "ωB97M(2)": -32.2, "CCSD(T)": -33.4}, {"member": "Al(OiPr)3 (X = OiPr, isopropoxo)", "note": "The saddle lies below the separate reactants, which first bind to each other. In enthalpy the saddle lies below the separate products, so parting those takes more than this barrier.", "ωB97M-V": -32.9, "PBE0-D3(BJ)": -43.0, "r²SCAN-D4": -43.4, "ωB97M(2)": -29.1, "CCSD(T)": -30.6}, {"member": "Al(OtBu)3 (X = OtBu, tert-butoxo)", "note": "The saddle lies below the separate reactants, which first bind to each other. In enthalpy the saddle lies below the separate products, so parting those takes more than this barrier.", "ωB97M-V": -34.5, "PBE0-D3(BJ)": -44.4, "r²SCAN-D4": -44.9, "ωB97M(2)": -30.3, "CCSD(T)": -31.8}, {"member": "Al(acac)3 (X = acac, acetylacetonato)", "note": "PBE0-D3(BJ) gave no saddle here that could be followed down to both sides, so for this barrier the structures and vibrations of the saddle and the reactants are ωB97M-V's. In enthalpy the saddle lies below the separate products, so parting those takes more than this barrier.", "ωB97M-V": 132.0, "PBE0-D3(BJ)": 126.2, "r²SCAN-D4": 131.0, "ωB97M(2)": 134.2}], "agreement": {"margin": 4.0, "all methods": {"on_each_member's_sign": {"agree": 8, "disagree": 4, "too_close_to_tell": 2}, "on_each_pair's_order": {"agree": 71, "disagree": 0, "too_close_to_tell": 20}}, "PBE0-D3(BJ) against ωB97M-V": {"on_each_member's_sign": {"agree": 9, "disagree": 1, "too_close_to_tell": 4}, "on_each_pair's_order": {"agree": 72, "disagree": 0, "too_close_to_tell": 19}, "mean_difference": -11.7, "mean_absolute_difference_as_percent_of_the_mean_size": 39.6, "mean_absolute_difference_in_changes_between_members_as_percent_of_their_mean_size": 6.2}, "r²SCAN-D4 against ωB97M-V": {"on_each_member's_sign": {"agree": 8, "disagree": 2, "too_close_to_tell": 4}, "on_each_pair's_order": {"agree": 72, "disagree": 0, "too_close_to_tell": 19}, "mean_difference": -15.3, "mean_absolute_difference_as_percent_of_the_mean_size": 51.7, "mean_absolute_difference_in_changes_between_members_as_percent_of_their_mean_size": 16.6}, "ωB97M(2) against ωB97M-V": {"on_each_member's_sign": {"agree": 12, "disagree": 0, "too_close_to_tell": 2}, "on_each_pair's_order": {"agree": 75, "disagree": 0, "too_close_to_tell": 16}, "mean_difference": 3.37, "mean_absolute_difference_as_percent_of_the_mean_size": 11.4, "mean_absolute_difference_in_changes_between_members_as_percent_of_their_mean_size": 1.8}, "CCSD(T) against ωB97M-V": {"on_each_member's_sign": {"agree": 10, "disagree": 0, "too_close_to_tell": 2}, "on_each_pair's_order": {"agree": 54, "disagree": 0, "too_close_to_tell": 12}, "mean_difference": 1.98, "mean_absolute_difference_as_percent_of_the_mean_size": 9.5, "mean_absolute_difference_in_changes_between_members_as_percent_of_their_mean_size": 4.0}}}]}